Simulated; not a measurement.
{"formula": "RbAlAs2O7", "space_group": "P-1", "property": "orbital make-up of the electronic states", "method": {"name": "r²SCAN, with Löwdin's projections of the states", "program": "our DFT code", "known_error": "In our tests on 61 crystals, our DFT code and VASP agreed within 0.05 eV on a centre and 1 point on a share nine times in ten, but another choice of orbitals often changes a share by 10 to 60% of itself, and typically moves a centre by 0.1 eV, or by 0.3 for an early metal's d and 0.7 for a metal's p."}, "notes": ["Our DFT code projects the states on free atoms' orbitals, made orthogonal by Löwdin's method, and our own script averages over energy, so counts and shares are approximate.", "A shell's centre is the mean energy of the middle 80% of its filled states, over all its element's atoms, and its marks are the means around their 10% and 90% points. Its count includes its share of the bonds, so a formally empty shell has one too.", "What a shell has below the lowest energy that is counted, as in the 2s bands of N, O and F, is left out, so its count can be short.", "Energies are from the valence-band top, and states are counted down to −12 eV, or −17 for Rb 4p and As 4s. A shell may have gaps between its marks, so its centre is a mean and needn't be a level. Weight in a distant band can pull a mark far out, and the centre too.", "The shares of the highest filled and the lowest empty state are means over any states that are degenerate with them. Those within 0.3 eV can differ, since a flatter band nearby can outweigh that state.", "These states are calculated without spin–orbit coupling, which would split Rb 4p.", "The remaining notes are on the crystal's structure and ground state.", "The gap in r²SCAN is typically 20 to 30% too narrow, by our tests."], "caution": "Some of these results are doubtful; see the notes after them.", "structure": {"cell": {"a": 6.264, "b": 6.351, "c": 8.261, "alpha": 96.6, "beta": 103.98, "gamma": 102.7}, "sites": [["Rb", "1a", 0, 0, 0], ["Rb", "1b", 0, 0, 0.5], ["Al", "2i", 0.3762, 0.6859, 0.2288], ["As", "2i", 0.1766, 0.472, 0.8139], ["As", "2i", 0.4919, 0.2427, 0.3364], ["O", "2i", 0.0909, 0.677, 0.2712], ["O", "2i", 0.2258, 0.6457, 0.9922], ["O", "2i", 0.2238, 0.6381, 0.66], ["O", "2i", 0.3272, 0.3791, 0.2231], ["O", "2i", 0.3356, 0.2925, 0.8141], ["O", "2i", 0.4221, 0.9896, 0.2283], ["O", "2i", 0.4705, 0.2538, 0.5333]], "relaxed_in": "r²SCAN", "starting_structure": "a measured one from the Crystallography Open Database"}, "values": {"filled_shells": {"Rb 4p": {"electrons_per_atom": 6.0, "centre_eV": -8.26, "lower_mark_eV": -8.6, "upper_mark_eV": -7.7}, "Al 3p": {"electrons_per_atom": 0.7, "centre_eV": -4.66, "lower_mark_eV": -8.1, "upper_mark_eV": -2.0}, "As 4s": {"electrons_per_atom": 0.5, "centre_eV": -8.79, "lower_mark_eV": -9.7, "upper_mark_eV": -6.5}, "As 4p": {"electrons_per_atom": 1.2, "centre_eV": -4.81, "lower_mark_eV": -6.8, "upper_mark_eV": -2.2}, "O 2p": {"electrons_per_atom": 5.0, "centre_eV": -2.35, "lower_mark_eV": -6.3, "upper_mark_eV": -0.5}}, "shares_within_0.3_eV_of_the_valence_band_top_percent": {"O 2p": 98, "the rest": 2}, "shares_within_0.3_eV_of_the_conduction_band_bottom_percent": {"As 4s": 24, "O 2p": 23, "As 4p": 1, "Al 3p": 1, "the rest": 52}, "shares_of_the_highest_filled_state_percent": {"O 2p": 99, "the rest": 1}, "shares_of_the_lowest_empty_state_percent": {"As 4s": 22, "O 2p": 20, "As 4p": 1, "the rest": 57}}, "ground_state": {"method": "r²SCAN", "program": "our DFT code", "energy_above_hull_meV_per_atom": 0, "magnetic_order": "none"}, "notes_on_the_results": {"notes": ["The highest energy at which Rb 4p holds most of the states is −7.87 eV, with no empty range between that and the next filled states.", "The rest of the states lies in shells that aren't named, such as most elements' outer s, or in no orbital, as between the atoms. At the conduction-band bottom it is so large that the named shells are a poor description. Most metals' empty p shells aren't projected on, so their neighbours' counts and shares take in part of that weight."]}, "run_times": {"this_property": ["Our DFT code, r²SCAN single point with density of states (22 atoms, 80 k-points, 630-point k-mesh for the density of states): 59 s on 16 vCPUs (AMD EPYC)."]}}